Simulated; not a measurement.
{"formula": "CaFeTa2N4", "space_group": "Cmcm", "property": "relaxed structure and formation energy", "method": {"name": "r²SCAN", "program": "dft", "known_error": "On magnetic metals in our tests, it missed measured formation enthalpies by 0.08 eV per atom and volumes by 2% on average. Its competing phases and elements may have used any of our builds. Put on one zero, their energies agreed within 0.13 meV per atom in nine of ten, but about one magnetic run in fifty ended in another state."}, "notes": ["A learned potential took the relaxation's first steps, and DFT finished it. No distortion of lower symmetry was looked for, except any that an order of spins or orbitals brings, so the crystal may be unstable against one.", "The values with spin–orbit coupling rest on a further run, with no atom moved and the spins started along c. All the others leave it out.", "The hull is built from a list of measured and predicted phases of these elements, in the same method. Most of those were relaxed by a learned potential and then loosely by DFT, which in a few left the potential's cell as it was.", "In our tests the cohesive energies of 22 transition metals missed by 0.4 eV per atom on average, and a compound carries its elements' errors in proportion.", "The states at the Fermi level are averaged over about 0.1 eV.", "A label such as N1 counts that element's sites, in the structure's order.", "Our list of phases has no other structure of this formula, so none was compared.", "r²SCAN can give a metal moments that are too large, or that the real one lacks, and can choose the wrong order.", "r²SCAN puts the magnetic metals Cr, Fe and Co too low in energy beside many of their compounds, so this crystal's energy above the hull may be too high."], "caution": "Some of these results are doubtful; see the notes after them.", "structure": {"cell": {"a": 3.097, "b": 10.681, "c": 10.786}, "sites": [["Ca", "4c", 0, 0.1093, 0.25], ["Fe", "4c", 0, 0.8426, 0.25], ["Ta", "8f", 0, 0.3694, 0.0534], ["N", "4a", 0, 0, 0], ["N", "4c", 0, 0.4447, 0.25], ["N", "8f", 0, 0.2705, 0.6088]], "relaxed_in": "r²SCAN", "before_relaxation": {"source": "a calculated one from the Alexandria database", "space_group": "Cmcm", "cell": {"a": 3.079, "b": 10.769, "c": 10.843}, "sites": [["Ca", "4c", 0, 0.1082, 0.25], ["Fe", "4c", 0, 0.8411, 0.25], ["Ta", "8f", 0, 0.3687, 0.0545], ["N", "4a", 0, 0, 0], ["N", "4c", 0, 0.441, 0.25], ["N", "8f", 0, 0.2703, 0.61]]}}, "values": {"formation_energy_eV_per_atom": -1.096, "energy_above_hull_meV_per_atom": 123, "cohesive_energy_eV_per_atom": 6.32, "band_gap_eV": 0.0, "states_at_fermi_level_per_eV_per_atom": 0.09, "unenhanced_sommerfeld_coefficient_mJ_per_K2_per_mol_of_atoms": 0.22, "density_g_per_cm3": 9.57, "volume_Å3_per_atom": 11.15, "magnetic_order": "antiferromagnetic", "kind_of_order_is_decided_in_this_method": true, "net_moment_μB_per_formula_unit": 0.0, "formation_energy_with_spin_orbit_eV_per_atom": -1.091, "band_gap_with_spin_orbit_eV": 0.0, "states_at_fermi_level_with_spin_orbit_per_eV_per_atom": 0.09, "dimensions_of_bonding": 3, "is_polar": false, "nearest_neighbours_Å": {"Fe–N": 1.89, "Ta–N": 2.04, "Ca–N": 2.34}, "neighbours": {"Ca": "8 N (2 at 2.34, 4 at 2.52 and 2 at 2.94 Å) and 3 Fe (1 at 2.85 and 2 at 2.93 Å)", "Fe": "4 N (2 at 1.89 and 2 at 1.94 Å) and 4 Ta at 2.64 Å [FeN₄ tetrahedron, angles 103 to 111°]", "Ta": "6 N at 2.04 to 2.27 Å, 2 Fe at 2.64 Å and 5 Ta (1 at 3.02, 2 at 3.10 and 2 at 3.20 Å) [TaN₆ octahedron, uneven bonds, angles 83 to 96°]", "N1": "4 Ta at 2.16 Å and 2 Ca at 2.94 Å", "N2": "2 Fe at 1.89 Å (110° apart), 2 Ta at 2.27 Å and 2 Ca at 2.34 Å", "N3": "1 Fe at 1.94 Å, 3 Ta (1 at 2.04 and 2 at 2.23 Å) and 2 Ca at 2.52 Å"}, "shortest_distances_of_other_pairs_Å": {"Ca–Ca": 3.1, "Fe–Fe": 3.1, "Ca–Ta": 3.5}, "lowest_mixture_of_other_formulas": [{"formula": "CaTa2N4", "space_group": "Cmcm", "share_of_atoms": 0.875, "formation_energy_eV_per_atom": -1.394, "structure_is_from": "OQMD"}, {"formula": "Fe", "share_of_atoms": 0.125}], "energy_above_that_mixture_meV_per_atom": 123}, "notes_on_the_results": {"notes": ["Through its 8 N, Ca shares faces with 2 Ca, edges with 3 Fe and 10 Ta, and corners with 2 Ca, 2 Fe and 4 Ta. Through its 4 N, Fe shares edges with 3 Ca and 4 Ta, and corners with 2 Ca, 2 Fe (Fe–N–Fe 110°) and 2 Ta. Through its 6 N, Ta shares edges with 5 Ca, 2 Fe and 5 Ta, and corners with 2 Ca, 1 Fe and 3 Ta (Ta–N–Ta 138 to 180°).", "The formation energy is relative to fcc Ca, ferromagnetic bcc Fe, bcc Ta and N₂ molecules.", "In its magnetic order, a distortion shifts atoms by up to 0.01 Å, which is averaged out in the structure that is given.", "It has no gap, as the valence and conduction bands overlap, by at least 0.40 eV.", "With spin–orbit coupling it has no gap, as the valence and conduction bands overlap by at least 0.38 eV. Without it there is none, as they overlap by at least 0.40 eV. The two overlaps come from different k-points, so a change in them needn't all be the coupling's.", "Its bands, in r²SCAN, touch or overlap only slightly, and that functional can close a real gap."]}, "run_times": {"relaxation_and_ground_state": ["The learned potential PET-OMat, first guess at the structure, which DFT may not use (16 atoms): 8 s on 4 vCPUs (Intel Xeon).", "r²SCAN single point, 2 runs (16 atoms): 16 s (324 k-points, light settings) and 20 s (80 k-points, spin-polarised) on 4 vCPUs (AMD EPYC).", "r²SCAN single point, 28 runs (spin-polarised): from 9 s (16 atoms, 324 k-points, light settings) to 87 s (64 atoms, 80 k-points, light settings) on 16 vCPUs (AMD EPYC), summing to 17 min.", "r²SCAN relaxation, 6 runs: from 23 s (16 atoms, 240 k-points, 8 steps) to 76 s (32 atoms, 252 k-points, spin-polarised, 5 steps) on 16 vCPUs (AMD EPYC), summing to 5.2 min.", "r²SCAN single point with band energies, 3 runs (32 atoms, 320 k-points, spin-polarised): from 45 s (bands at 15 k-points) to 1.9 min (bands at 218 k-points) on 16 vCPUs (AMD EPYC), summing to 3.8 min.", "r²SCAN single point with density of states (32 atoms, 48 k-points, 384-point k-mesh for the density of states, spin-polarised): 63 s on 16 vCPUs (AMD EPYC).", "r²SCAN+SOC single point with density of states (32 atoms, 48 k-points, 384-point k-mesh for the density of states): 3.9 min on 16 vCPUs (AMD EPYC).", "r²SCAN+SOC single point with band energies (32 atoms, 48 k-points, bands at 13 k-points): 75 s on 16 vCPUs (AMD EPYC).", "Together these used 8.6 vCPU-hours."]}}